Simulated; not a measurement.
{"formula": "NaAs", "space_group": "P2_12_12_1", "property": "electric field gradients and quadrupole couplings", "method": {"name": "r²SCAN", "program": "dft", "known_error": "In our tests on 74 crystals, 83 quadrupole couplings of various elements lay typically 10% from the measured ones, and within 25% four times in five, though small ones can be far off."}, "notes": ["The gradients are for atoms at rest. Vzz is the tensor's principal value of largest size. A coupling is the size of eQVzz/h, for the isotope's tabulated quadrupole moment Q (Stone, IAEA, INDC(NDS)-0833, 2021). A site's number counts its element's sites in the structure's order."], "structure": {"cell": {"a": 5.906, "b": 6.24, "c": 10.468}, "sites": [["Na", "4a", 0.1133, 0.1003, 0.4225], ["Na", "4a", 0.1534, 0.3386, 0.7937], ["As", "4a", 0.1153, 0.5379, 0.5392], ["As", "4a", 0.1536, 0.1699, 0.1268]], "relaxed_in": "r²SCAN", "starting_structure": "a calculated one from the Materials Project"}, "values": {"sites": {"Na1": {"Vzz_1e21_V_per_m2": 0.35, "asymmetry": 0.45, "isotope": "23Na", "quadrupole_coupling_size_MHz": 0.892, "highest_NQR_line_MHz": 0.461}, "Na2": {"Vzz_1e21_V_per_m2": 0.64, "asymmetry": 0.75, "isotope": "23Na", "quadrupole_coupling_size_MHz": 1.62, "highest_NQR_line_MHz": 0.882}, "As1": {"Vzz_1e21_V_per_m2": -25.3, "asymmetry": 0.67, "Vzz_axis": "at 85° to its shortest bond (to As)", "isotope": "75As", "quadrupole_coupling_size_MHz": 190, "highest_NQR_line_MHz": 102}, "As2": {"Vzz_1e21_V_per_m2": -27.2, "asymmetry": 0.62, "Vzz_axis": "at 88° to its shortest bond (to As)", "isotope": "75As", "quadrupole_coupling_size_MHz": 204, "highest_NQR_line_MHz": 109}}}, "ground_state": {"method": "r²SCAN", "program": "dft", "energy_above_hull_meV_per_atom": 0, "magnetic_order": "none"}, "notes_on_the_results": {"notes": ["By Löwdin's projections, As1's p orbital along the axis of Vzz holds 1.68 electrons, and the two across it 1.12 each on average; As2's p orbital along the axis of Vzz holds 1.67 electrons, and the two across it 1.08 each on average. These counts move charge from anions to cations, so they compare only between sites with like neighbours, and to about 0.03 electron. In our tests such counts followed large changes of a gradient, but not always those of about 10%.", "The remaining notes are on the crystal's structure and ground state.", "At its size, the gap in r²SCAN is typically 20 to 40% too narrow, by our tests, and can be under half the real one."]}, "run_times": {"this_property": ["r²SCAN single point with electric field gradients (16 atoms, 100 k-points): 28 s on 4 vCPUs (AMD EPYC).", "r²SCAN single point (16 atoms, 100 k-points): 48 s on 4 vCPUs (AMD EPYC).", "Together these used 5.1 vCPU-minutes."]}}